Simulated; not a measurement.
{"material": "amorphous Si₇₈Al₁₄B₈ oxynitride with 14% N", "nominal_atomic_percent": {"Al": 5.06, "B": 2.89, "N": 8.94, "O": 54.91, "Si": 28.2}, "how_its_cells_were_made": "The learned potential PET-MAD-S 1.6 cooled 6 melts of about 101 atoms (starting temperature 4100 to 4500 K) at 110 to 120 K/ps, with its pressure corrected to DFT's, to 45% of their starting temperature, and then to 300 K in a few ps. VASP, in r²SCAN+rVV10 without spin, then relaxed each glass's atoms and volume at 0 K. Springs kept the hot anions from pairing. So fast a quench leaves more disorder than a real glass has, and the composition may really crystallise or unmix.", "cell": "Number 3 of 6. One cell's values scatter about the glass's.", "atoms_in_the_cell": {"Al": 6, "B": 3, "N": 9, "O": 56, "Si": 28}, "structure": {"method": "A learned potential's quench, last relaxed in r²SCAN+rVV10 by our DFT code.", "cubic_cell_side_angstrom": 11.324, "positions_angstrom": {"Al": [[8.45, 9.4, 11.22], [8.14, 1.87, 3.12], [0.09, 10.96, 1.59], [0.18, 5.89, 8.28], [9.13, 6.99, 1.47], [5.99, 9.56, 9.77]], "B": [[7.87, 0.4, 9.52], [6.03, 8.98, 1.36], [9.88, 4.01, 3.3]], "N": [[6.77, 7.0, 6.73], [5.21, 10.07, 4.7], [10.41, 5.71, 9.72], [8.49, 3.69, 3.1], [5.33, 0.96, 6.34], [0.89, 0.7, 2.94], [8.9, 6.71, 5.61], [8.98, 7.72, 11.09], [10.94, 3.12, 2.78]], "O": [[5.53, 5.55, 11.0], [0.42, 2.18, 5.22], [2.78, 8.72, 4.59], [5.85, 7.82, 9.17], [0.66, 11.17, 6.53], [10.05, 9.7, 4.79], [6.61, 1.35, 3.9], [2.53, 1.76, 6.84], [10.37, 5.83, 1.28], [2.43, 7.84, 2.08], [4.91, 8.26, 1.57], [7.74, 10.37, 9.84], [4.64, 10.36, 10.53], [8.09, 1.39, 1.43], [3.96, 5.81, 1.65], [1.67, 2.85, 0.98], [9.43, 0.03, 6.89], [11.27, 7.37, 4.53], [3.52, 1.55, 2.16], [3.29, 7.41, 10.9], [0.55, 9.36, 2.95], [9.21, 7.46, 8.33], [4.36, 0.91, 8.72], [2.28, 10.63, 9.32], [9.6, 1.11, 3.88], [0.88, 10.38, 0.21], [7.56, 10.56, 4.85], [4.16, 3.44, 0.4], [11.3, 1.69, 7.87], [11.18, 5.72, 6.62], [5.04, 5.83, 8.33], [7.61, 5.85, 9.54], [3.24, 0.89, 4.55], [7.06, 1.02, 8.62], [6.68, 9.65, 2.39], [1.8, 6.27, 8.75], [4.29, 8.06, 6.65], [1.25, 5.92, 11.27], [8.82, 1.1, 10.21], [9.5, 10.56, 0.78], [5.81, 10.13, 8.08], [11.01, 10.49, 9.04], [9.52, 8.26, 2.63], [6.66, 9.07, 0.16], [6.7, 5.27, 4.37], [10.33, 4.97, 4.17], [6.05, 4.21, 2.01], [6.84, 7.85, 4.23], [3.31, 10.51, 6.51], [0.99, 8.35, 9.94], [3.08, 1.18, 10.93], [2.92, 10.4, 2.61], [10.86, 3.71, 0.0], [10.75, 1.29, 0.78], [8.34, 9.15, 6.75], [7.74, 6.19, 2.13]], "Si": [[10.61, 8.6, 3.73], [10.46, 6.13, 5.24], [6.06, 0.3, 4.95], [1.86, 6.99, 10.2], [11.05, 5.32, 11.25], [0.09, 2.8, 1.2], [8.37, 7.57, 6.99], [11.11, 1.73, 3.77], [10.86, 0.09, 7.71], [5.35, 7.27, 7.57], [5.69, 0.4, 7.94], [8.95, 10.26, 5.79], [7.25, 6.56, 5.13], [0.96, 1.49, 6.55], [2.2, 9.05, 3.1], [3.59, 0.75, 6.12], [3.91, 9.31, 5.62], [3.14, 2.26, 0.77], [9.18, 0.85, 0.45], [6.03, 6.13, 9.62], [3.65, 7.32, 1.17], [0.96, 9.97, 9.99], [2.59, 0.6, 3.09], [3.6, 0.07, 9.9], [4.95, 4.72, 0.96], [9.03, 6.69, 9.77], [6.56, 9.36, 3.97], [7.29, 4.85, 2.86]]}}, "density": {"method": "The volume that VASP's r²SCAN+rVV10 gave after the learned potential's quench.", "known_error": "It was 4% from the measured density (root mean square) in 45 oxide glasses and dense films.", "g_per_cm3": 2.29}, "thermal_conductivity": {"method": "Calculated by the harmonic theory of Allen and Feldman, in r²SCAN+rVV10 without spin, by our plane-wave PAW DFT code. That relaxed the cell's atoms again at its volume, to 0.003 eV/Å, and found its force constants by perturbation theory, at 500 eV and Γ. They were interpolated to 4×4×4 wavevectors, with the long-ranged forces of the Born charges. A mode's diffusivity sums its couplings to the others by the heat flux, and we gave that sum's delta function a Gaussian's standard deviation of 1.6 meV, which is four spacings of the lower half of the modes. The modes have Bose–Einstein statistics, and the structure is frozen at every temperature. Anharmonicity, the long free paths of sound waves, any electrons' heat and a film's interfaces are left out.", "known_error": "It usually reads low, and it failed its check on films. For about 55 bulk oxide glasses at room temperature, it gave a median 0.8 of the measured value, and 0.65 to 1.1 for eight in ten. About a quarter of those were measured as diffusivities, which we multiplied by our own heat capacities. For 19 oxide and nitride films the median was 0.8 too, but that range was 0.5 to 1.6, and it predicted the changes between one laboratory's films no better than assuming none. In–Zn and In–Ga–Zn oxides read 0.45 to 0.75, and no oxide of Hf or Zr could be checked. Other temperatures are nearly unchecked, and the cold values can be much lower still, as Si₃N₄'s was at 100 K.", "at_300_k_w_per_m_k": 0.864, "along_x_y_and_z_at_300_k_w_per_m_k": [0.851, 0.729, 1.01], "by_temperature_w_per_m_k": {"100 K": 0.401, "150 K": 0.575, "200 K": 0.7, "250 K": 0.793, "300 K": 0.864, "400 K": 0.962, "500 K": 1.02, "600 K": 1.06}}, "dielectric_response": {"method": "Perturbation theory in r²SCAN+rVV10 by our DFT code, on a shifted 2×2×2 mesh, with the ions' part from the harmonic modes at Γ. One soft mode can dominate that part in a cell.", "known_error": "These weren't themselves checked against measurements. In 356 oxide cells both constants were a median 2% above those of a method in VASP, whose static constant erred by about 25% against measured oxides. That one was 1.6 to 1.8 times too high for five of nine films with much La or Zr, and only 0.4 to 0.6 of the four highest measured constants, those of Nb₂O₅, SrTa₂O₆, LaLuO₃ and a bismuth borate.", "electronic_dielectric_constant": 2.34, "static_dielectric_constant": 4.45, "mean_born_charges_e": {"Al": 2.64, "B": 2.23, "N": -1.96, "O": -1.64, "Si": 3.11}}, "run_times": ["r²SCAN+rVV10 relaxation, perturbation theory with a field and Allen–Feldman sums in our DFT code (102 atoms): 443 s on 16 vCPUs (AMD EPYC)."]}